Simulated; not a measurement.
{"formula": "AgAlS2", "space_group": "I-42d", "property": "quasiparticle band gap", "method": {"name": "G₀W₀ from r²SCAN with the DFT code's correction for the incomplete basis, without phonons or spin–orbit coupling, but for the values that name the coupling", "program": "The DFT code, with the basis correction from", "known_error": "In our tests on 29 compounds of Ag, G₀W₀ from r²SCAN with the basis correction and the self-energy's diagonal alone missed 16 measured band gaps by 0.2 eV on average (by 7% in the median) and by 0.4 at worst, and was too wide in 4 and too narrow in 12. It lay from 0.27 eV below to 0.70 eV above the 13 measured optical gaps, which excitons can lower, and differed from them by 9% in the median. Spin–orbit coupling was included in those tests."}, "notes": ["For the gap with spin–orbit coupling, each band edge is moved as the coupling moves it in r²SCAN.", "Excitons absorb light below this gap: by some tens of meV in a covalent semiconductor, by up to several tenths of an eV in an oxide, and by 1 to 4 eV where molecular ions or separate groups, such as NO₂⁻ or VO₄³⁻, hold them.", "Coordinates of k are in the reciprocal axes of the conventional cell."], "caution": "Some of these results are doubtful; see the notes after them.", "values": {"band_gap_eV": 3.63, "gap_type": "indirect, but nearly direct", "valence_top_at": "near k = (0.57, 0, 0)", "conduction_bottom_at": "Γ", "least_direct_gap_eV": 3.64, "least_direct_gap_at": "Γ", "numerical_error_eV": 0.25, "quasiparticle_weight_at_valence_top": 0.78, "quasiparticle_weight_at_conduction_bottom": 0.81, "gap_between_the_same_states_in_r²SCAN_eV": 2.5, "gap_between_the_same_states_with_bare_exchange_eV": 9.9, "band_gap_with_spin_orbit_eV": 3.61, "least_direct_gap_with_spin_orbit_eV": 3.63}, "measured": ["The measured band gap is 3.19 eV, the energy of the direct band-edge exciton, at 300 K, by thermoreflectance spectroscopy, on a single crystal, taken here to be of the form with space group I-42d (Ho and Pan, AIP Advances, 2012).", "A measured gap includes the effects of vibrations and of spin–orbit coupling, which usually narrow it, and an optical one is lower again by the exciton's binding. Where the gap is indirect, a value that isn't said to be direct or indirect may be the lowest direct gap.", "Measured: band gap 3.13 eV (chalcopyrite).", "Measured: band gap 3.13 eV (single crystal, room-temperature gap)."], "structure": {"cell": {"a": 5.73, "c": 10.345}, "sites": [["Ag", "4a", 0, 0, 0], ["Al", "4b", 0, 0, 0.5], ["S", "8d", 0.2952, 0.25, 0.125]], "relaxed_in": "r²SCAN", "starting_structure": "a calculated one from the Open Quantum Materials Database"}, "ground_state": {"method": "r²SCAN", "program": "dft", "energy_above_hull_meV_per_atom": 0, "band_gap_eV": 2.5, "magnetic_order": "none"}, "notes_on_the_results": {"notes": ["Other k-points, in another valley or along a flat band, lie so near an edge in energy that whether the gap is direct is too close to tell. Taken at face value, the valence band is 0.02 eV lower at Γ than at a point near k = (0.57, 0, 0).", "On 48 k-points, with the screening and the empty bands cut off at 100 eV, G₀W₀'s gap is an unconverged 3.24 eV between the final edge states. Extrapolating the mesh, from 24 and 48 points, changes that by +0.01 eV. The DFT code's own correction for the incomplete basis, taken from two further runs on that finer mesh, one without it and one with it and with the program's own choice of bands and screening cutoff, changes it by +0.37 eV. An edge lies between the mesh's points, where the correction is interpolated. The numerical error is about ±0.25 eV, mostly from the basis. The basis's share of that error isn't measured for this crystal, but is taken as 40% of the correction, and at least 0.25 eV.", "The compact d levels of Ag converge very slowly with the basis in GW, so where they form a band edge, the gap rests on the DFT code's correction for that basis, and may be off by a few tenths of an eV.", "Spin–orbit coupling changes r²SCAN's gap by under 0.02 eV.", "As is usual, this G₀W₀ takes only the self-energy's diagonal, and linearises the quasiparticle equation. The weights Z are from the runs without the basis correction.", "The DFT code gives the quasiparticle levels and their correction for the basis, and our own scripts extrapolate them in k-points and interpolate them onto a denser mesh of k-points.", "The remaining notes are on the crystal's structure and ground state.", "The crystal's relaxation began in space group Cc with 8 atoms in the primitive cell, and ended within 0.03 Å of the higher symmetry of space group I-42d."]}, "run_times": {"this_property": ["G₀W₀@r²SCAN quasiparticle energies with their ground state (8 atoms, 24 k-points, 420 bands, 100 eV screening cutoff): 40 s on 4 vCPUs (AMD EPYC).", "G₀W₀@r²SCAN quasiparticle energies with their ground state (8 atoms, 48 k-points, 420 bands, 100 eV screening cutoff): 24 s on 16 vCPUs (AMD EPYC).", "r²SCAN single point with band energies, 2 runs (8 atoms, 60 k-points): 7 s (bands at 2 k-points) and 9 s (bands at 15 k-points) on 4 vCPUs (AMD EPYC).", "G₀W₀@r²SCAN quasiparticle energies without the basis correction, with their ground state (8 atoms, 48 k-points, 420 bands, 100 eV screening cutoff): 3.5 min on 4 vCPUs (Intel Xeon).", "G₀W₀@r²SCAN quasiparticle energies with the basis correction, with their ground state (8 atoms, 48 k-points, 256 bands, 100 eV screening cutoff): 3.3 min on 4 vCPUs (Intel Xeon).", "r²SCAN+SOC single point with band energies (8 atoms, 60 k-points, with a search for the band edges over many further k-points): 13 s on 16 vCPUs (AMD EPYC).", "Together these used 41 vCPU-minutes."]}}